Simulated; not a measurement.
{"formula": "NaLi2Ni(CO3)(PO4)", "space_group": "P2_1", "property": "orbital make-up of the electronic states", "method": {"name": "r²SCAN+U (U = 2.4 eV on Ni), with Löwdin's projections of the states", "program": "our DFT code", "known_error": "In our tests on eleven compounds of Cr to Ni, VASP's U, which acts on other orbitals than our DFT code's, gave the d states 1 to 9 points more of the valence edge, in one made the lowest empty state another band's, and moved the d states' centre up by up to 0.4 eV and the anion's p down by up to 0.6 in the five where those were compared, while another choice of orbitals often changes a share by 10 to 60% of itself."}, "notes": ["Our DFT code projects the states on free atoms' orbitals, made orthogonal by Löwdin's method, and our own script averages over energy, so counts and shares are approximate.", "A shell's centre is the mean energy of the middle 80% of its filled states, over all its element's atoms, and its marks are the means around their 10% and 90% points. Its count includes its share of the bonds, so a formally empty shell has one too.", "What a shell has below the lowest energy that is counted, as in the 2s bands of N, O and F, is left out, so its count can be short.", "Energies are from the valence-band top, and states are counted down to −12 eV. A shell may have gaps between its marks, so its centre is a mean and needn't be a level. Weight in a distant band can pull a mark far out, and the centre too.", "The U lowers the filled states of the shell that it acts on and raises the empty ones, so these figures depend on its size.", "The shares of the highest filled and the lowest empty state are means over any states that are degenerate with them. Those within 0.3 eV can differ, since a flatter band nearby can outweigh that state.", "The rest of the states lies in shells that aren't named, such as most elements' outer s, or in no orbital, as between the atoms. Most metals' empty p shells aren't projected on, so their neighbours' counts and shares take in part of that weight.", "The remaining notes are on the crystal's structure and ground state.", "In our tests on oxides of divalent Mn or Ni, the gap in r²SCAN with a U was mostly too narrow, by up to 1.8 eV.", "r²SCAN+U can choose the wrong magnetic order, or give one to a crystal that really has none."], "values": {"filled_shells": {"Ni 3d": {"electrons_per_atom": 8.2, "centre_eV": -2.29, "lower_mark_eV": -4.9, "upper_mark_eV": -0.7}, "C 2p": {"electrons_per_atom": 1.4, "centre_eV": -6.08, "lower_mark_eV": -6.6, "upper_mark_eV": -4.9}, "P 3p": {"electrons_per_atom": 1.1, "centre_eV": -5.33, "lower_mark_eV": -6.4, "upper_mark_eV": -2.9}, "O 2p": {"electrons_per_atom": 5.0, "centre_eV": -3.16, "lower_mark_eV": -6.8, "upper_mark_eV": -0.8}}, "shares_within_0.3_eV_of_the_valence_band_top_percent": {"O 2p": 81, "Ni 3d": 17, "the rest": 2}, "shares_within_0.3_eV_of_the_conduction_band_bottom_percent": {"Ni 3d": 85, "O 2p": 10, "P 3p": 1, "the rest": 4}, "shares_of_the_highest_filled_state_percent": {"O 2p": 81, "Ni 3d": 17, "the rest": 2}, "shares_of_the_lowest_empty_state_percent": {"Ni 3d": 87, "O 2p": 9, "P 3p": 1, "the rest": 3}}, "structure": {"cell": {"a": 4.985, "b": 6.482, "c": 8.37, "beta": 95.05}, "sites": [["Na", "2a", 0.23, 0, 0.267], ["Li", "2a", 0.237, 0.5248, 0.2764], ["Li", "2a", 0.2897, 0.2501, 0.8977], ["Ni", "2a", 0.2898, 0.7695, 0.6651], ["C", "2a", 0.1854, 0.7586, 0.9533], ["P", "2a", 0.2275, 0.2649, 0.5888], ["O", "2a", 0.0094, 0.7827, 0.8316], ["O", "2a", 0.0817, 0.7414, 0.4431], ["O", "2a", 0.1084, 0.7338, 0.0937], ["O", "2a", 0.2945, 0.4533, 0.6984], ["O", "2a", 0.3429, 0.0822, 0.6923], ["O", "2a", 0.3494, 0.28, 0.4282], ["O", "2a", 0.4353, 0.7597, 0.9257]], "relaxed_in": "r²SCAN+U (U = 2.4 eV on Ni)", "starting_structure": "a calculated one from the Materials Project"}, "ground_state": {"method": "r²SCAN+U", "program": "our DFT code", "energy_above_hull_meV_per_atom": 34, "magnetic_order": "antiferromagnetic"}, "run_times": {"this_property": ["Our DFT code, r²SCAN+U single point with density of states (52 atoms, 45 k-points, 396-point k-mesh for the density of states, spin-polarised): 19 min on 16 vCPUs (Intel Xeon)."]}}